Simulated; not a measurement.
{"formula": "ScPt6Cu", "space_group": "P4/mmm", "property": "Bader charges", "method": {"name": "r²SCAN, with Bader's analysis of the density", "program": "our DFT code", "known_error": "In our tests on over 100 crystals, our DFT code's and VASP's mean charges of an element differed by 0.01 e in the median, and by about 0.3 e at most, in perchlorates, where our DFT code's match a calculation with all the electrons."}, "notes": ["Sites are numbered by element in the order of the structure's list, and are given only where an element's atoms differ by 0.05 e or more.", "A Bader charge is not an oxidation state: in a salt it's usually smaller, and in an alloy it also counts how the atoms share the space.", "Our own script averages the atoms' charges, and gives any maximum of the density on a bond between two like atoms of a non-metal or metalloid to those atoms.", "Electrons between the atoms, as in an electride, count as an atom's unless the density has a maximum there.", "The values leave out spin–orbit coupling."], "values": {"mean_charges_e": {"Sc": 1.72, "Pt": -0.37, "Cu": 0.48}, "charges_of_unlike_sites_e": {"Pt1": -0.54, "Pt2": -0.19, "Pt3": -0.37}, "mean_basin_volumes_Å3": {"Sc": 8.9, "Pt": 17.0, "Cu": 10.1}}, "structure": {"cell": {"a": 3.921, "c": 7.857}, "sites": [["Sc", "1a", 0, 0, 0], ["Pt", "1c", 0.5, 0.5, 0], ["Pt", "1d", 0.5, 0.5, 0.5], ["Pt", "4i", 0, 0.5, 0.2567], ["Cu", "1b", 0, 0, 0.5]], "relaxed_in": "r²SCAN", "starting_structure": "a calculated one from the Alexandria database"}, "ground_state": {"method": "r²SCAN", "program": "our DFT code", "energy_above_hull_meV_per_atom": 10, "magnetic_order": "none"}, "run_times": {"this_property": ["Our DFT code, r²SCAN single point with Bader charges (8 atoms, 810 k-points): 26 s on 4 vCPUs (AMD EPYC)."]}}